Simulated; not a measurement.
{"series": "Ions by the loss of Cl from TiCl2(NH2)ₙ, in the gas", "what_changes": "the number of NH2 ligands, n", "about": "These values are gathered from the members' own records, and the series may have further members that aren't given here. A pair of members is compared in the methods that have both. The methods disagree on it if two put it in opposite orders, each by more than any stated margin, and it's otherwise too close to tell if one is within that margin. Signs are counted likewise. A percentage is null where the mean size is within the margin. Agreement between methods doesn't show that they're right.", "quantities": [{"quantity": "the threshold at 0 K of dissociative attachment, with the electron on what is lost, in eV", "methods_and_checks": ["A threshold is the least energy that an electron has to bring for the parts at rest, with no barrier or resonance calculated, and a negative one means that the step gives out energy. Single points in PySCF, in a triple-zeta basis with diffuse functions (quadruple zeta for CCSD(T)), on ωB97X-D3(BJ) structures, with a shared spin–orbit shift and, unless the value is vertical, zero-point energy. A member may never have been made. Each ion has the lowest form that any start reached. Other isomers weren't searched for, and may lie lower. Thresholds of attachment aren't checked against measurements."], "members": [{"member": "e⁻ + TiCl2(NH2) → TiCl(NH2) + Cl⁻", "ωB97M-V": 1.19, "PBE0-D3(BJ)": 1.28, "r²SCAN-D4": 1.4, "B2GP-PLYP-D3(BJ)": 1.34, "CCSD(T)": 1.43}, {"member": "e⁻ + TiCl2(NH2)2 → TiCl(NH2)2 + Cl⁻", "note": "ωB97M-V is 0.35 eV from CCSD(T) for this value, so the main value is unsure.", "ωB97M-V": 0.49, "PBE0-D3(BJ)": 0.68, "r²SCAN-D4": 0.92, "B2GP-PLYP-D3(BJ)": 0.86, "CCSD(T)": 0.84}], "agreement": {"margin": 0.05, "all methods": {"on_each_member's_sign": {"agree": 2, "disagree": 0}, "on_each_pair's_order": {"agree": 1, "disagree": 0}}, "PBE0-D3(BJ) against ωB97M-V": {"on_each_member's_sign": {"agree": 2, "disagree": 0}, "on_each_pair's_order": {"agree": 1, "disagree": 0}, "mean_difference": 0.14, "mean_absolute_difference_as_percent_of_the_mean_size": 16.7, "mean_absolute_difference_in_changes_between_members_as_percent_of_their_mean_size": 14.3}, "r²SCAN-D4 against ωB97M-V": {"on_each_member's_sign": {"agree": 2, "disagree": 0}, "on_each_pair's_order": {"agree": 1, "disagree": 0}, "mean_difference": 0.32, "mean_absolute_difference_as_percent_of_the_mean_size": 38.1, "mean_absolute_difference_in_changes_between_members_as_percent_of_their_mean_size": 31.4}, "B2GP-PLYP-D3(BJ) against ωB97M-V": {"on_each_member's_sign": {"agree": 2, "disagree": 0}, "on_each_pair's_order": {"agree": 1, "disagree": 0}, "mean_difference": 0.26, "mean_absolute_difference_as_percent_of_the_mean_size": 31.0, "mean_absolute_difference_in_changes_between_members_as_percent_of_their_mean_size": 31.4}, "CCSD(T) against ωB97M-V": {"on_each_member's_sign": {"agree": 2, "disagree": 0}, "on_each_pair's_order": {"agree": 1, "disagree": 0}, "mean_difference": 0.295, "mean_absolute_difference_as_percent_of_the_mean_size": 35.1, "mean_absolute_difference_in_changes_between_members_as_percent_of_their_mean_size": 15.7}}}, {"quantity": "the threshold at 0 K of dissociative ionisation, in eV", "methods_and_checks": ["A threshold is the least energy that an electron has to bring for the parts at rest, with no barrier or resonance calculated, and a negative one means that the step gives out energy. Single points in PySCF, in a triple-zeta basis with diffuse functions (quadruple zeta for CCSD(T)), on ωB97X-D3(BJ) structures, with a shared spin–orbit shift and, unless the value is vertical, zero-point energy. A member may never have been made. Each ion has the lowest form that any start reached. Other isomers weren't searched for, and may lie lower. The check that follows covers only the members that are marked as within it. On 16 measured thresholds of dissociative ionisation (of halomethanes, three hydrides and three carbonyls), ωB97M-V is off by a mean of 0.25 eV (2.1%), which passes the limit of 3% that was set beforehand, as do its trends."], "members": [{"member": "e⁻ + TiCl2(NH2) → TiCl(NH2)⁺ + Cl + 2 e⁻", "ωB97M-V": 11.96, "PBE0-D3(BJ)": 11.95, "r²SCAN-D4": 12.08, "B2GP-PLYP-D3(BJ)": 12.0, "CCSD(T)": 12.12}, {"member": "e⁻ + TiCl2(NH2)2 → TiCl(NH2)2⁺ + Cl + 2 e⁻", "ωB97M-V": 11.44, "PBE0-D3(BJ)": 11.42, "r²SCAN-D4": 11.49, "B2GP-PLYP-D3(BJ)": 11.44, "CCSD(T)": 11.54}], "agreement": {"margin": 0.05, "all methods": {"on_each_member's_sign": {"agree": 2, "disagree": 0}, "on_each_pair's_order": {"agree": 1, "disagree": 0}}, "PBE0-D3(BJ) against ωB97M-V": {"on_each_member's_sign": {"agree": 2, "disagree": 0}, "on_each_pair's_order": {"agree": 1, "disagree": 0}, "mean_difference": -0.015, "mean_absolute_difference_as_percent_of_the_mean_size": 0.1, "mean_absolute_difference_in_changes_between_members_as_percent_of_their_mean_size": 1.9}, "r²SCAN-D4 against ωB97M-V": {"on_each_member's_sign": {"agree": 2, "disagree": 0}, "on_each_pair's_order": {"agree": 1, "disagree": 0}, "mean_difference": 0.085, "mean_absolute_difference_as_percent_of_the_mean_size": 0.7, "mean_absolute_difference_in_changes_between_members_as_percent_of_their_mean_size": 13.5}, "B2GP-PLYP-D3(BJ) against ωB97M-V": {"on_each_member's_sign": {"agree": 2, "disagree": 0}, "on_each_pair's_order": {"agree": 1, "disagree": 0}, "mean_difference": 0.02, "mean_absolute_difference_as_percent_of_the_mean_size": 0.2, "mean_absolute_difference_in_changes_between_members_as_percent_of_their_mean_size": 7.7}, "CCSD(T) against ωB97M-V": {"on_each_member's_sign": {"agree": 2, "disagree": 0}, "on_each_pair's_order": {"agree": 1, "disagree": 0}, "mean_difference": 0.13, "mean_absolute_difference_as_percent_of_the_mean_size": 1.1, "mean_absolute_difference_in_changes_between_members_as_percent_of_their_mean_size": 11.5}}}, {"quantity": "the threshold at 0 K of dissociative attachment, with the electron on what remains, in eV", "methods_and_checks": ["A threshold is the least energy that an electron has to bring for the parts at rest, with no barrier or resonance calculated, and a negative one means that the step gives out energy. Single points in PySCF, in a triple-zeta basis with diffuse functions (quadruple zeta for CCSD(T)), on ωB97X-D3(BJ) structures, with a shared spin–orbit shift and, unless the value is vertical, zero-point energy. A member may never have been made. Each ion has the lowest form that any start reached. Other isomers weren't searched for, and may lie lower. Thresholds of attachment aren't checked against measurements."], "members": [{"member": "e⁻ + TiCl2(NH2) → TiCl(NH2)⁻ + Cl", "note": "In the reference determinant of CCSD(T), TiCl(NH2)⁻ is a mixture of spins (⟨S²⟩ is 1.03, against 0.75 for a pure doublet), which makes CCSD(T) and B2GP-PLYP-D3(BJ) less sure.", "ωB97M-V": 3.9, "PBE0-D3(BJ)": 4.13, "r²SCAN-D4": 4.31, "B2GP-PLYP-D3(BJ)": 4.18, "CCSD(T)": 4.02}, {"member": "e⁻ + TiCl2(NH2)2 → TiCl(NH2)2⁻ + Cl", "note": "ωB97M-V is 0.37 eV from CCSD(T) for this value, so the main value is unsure. CCSD(T) is unsure, since its triples move it by 0.72 eV for this value. Its own record has more doubts.", "ωB97M-V": 3.51, "PBE0-D3(BJ)": 3.67, "r²SCAN-D4": 4.08, "B2GP-PLYP-D3(BJ)": 3.89, "CCSD(T)": 3.88}], "agreement": {"margin": 0.05, "all methods": {"on_each_member's_sign": {"agree": 2, "disagree": 0}, "on_each_pair's_order": {"agree": 1, "disagree": 0}}, "PBE0-D3(BJ) against ωB97M-V": {"on_each_member's_sign": {"agree": 2, "disagree": 0}, "on_each_pair's_order": {"agree": 1, "disagree": 0}, "mean_difference": 0.195, "mean_absolute_difference_as_percent_of_the_mean_size": 5.3, "mean_absolute_difference_in_changes_between_members_as_percent_of_their_mean_size": 17.9}, "r²SCAN-D4 against ωB97M-V": {"on_each_member's_sign": {"agree": 2, "disagree": 0}, "on_each_pair's_order": {"agree": 1, "disagree": 0}, "mean_difference": 0.49, "mean_absolute_difference_as_percent_of_the_mean_size": 13.2, "mean_absolute_difference_in_changes_between_members_as_percent_of_their_mean_size": 41.0}, "B2GP-PLYP-D3(BJ) against ωB97M-V": {"on_each_member's_sign": {"agree": 2, "disagree": 0}, "on_each_pair's_order": {"agree": 1, "disagree": 0}, "mean_difference": 0.33, "mean_absolute_difference_as_percent_of_the_mean_size": 8.9, "mean_absolute_difference_in_changes_between_members_as_percent_of_their_mean_size": 25.6}, "CCSD(T) against ωB97M-V": {"on_each_member's_sign": {"agree": 2, "disagree": 0}, "on_each_pair's_order": {"agree": 1, "disagree": 0}, "mean_difference": 0.245, "mean_absolute_difference_as_percent_of_the_mean_size": 6.6, "mean_absolute_difference_in_changes_between_members_as_percent_of_their_mean_size": 64.1}}}]}